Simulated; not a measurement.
{"formula": "Cs2CuCl4", "space_group": "Pnma", "property": "sound speeds, the Debye temperature, and rough estimates of the thermal conductivity", "method": {"name": "Christoffel's equation for sound, starting from the crystal as relaxed in LDA", "program": "dft", "run_in": "LDA", "by_quantity": ["Debye temperature, longitudinal speed of sound, transverse speed of sound: LDA, from the elastic constants"], "in_general": "The elastic constants, from strained cells in the ground state's own method, give the speeds and the Debye temperature. Cahill's model gives the conductivity of a glass, and Slack's formula a rough one for the crystal, with no scattering calculated and the anharmonicity guessed from Poisson's ratio. In our test on 51 measured crystals, with r²SCAN's elastic constants, Slack's was typically off by a factor of 2.6, either way. The ground state's own program gives the stresses. Our own scripts fit the elastic constants to them, and apply the published formulas."}, "caution": "Some of these results are doubtful; see the notes after them.", "structure": {"cell": {"a": 9.414, "b": 7.258, "c": 11.852}, "sites": [["Cs", "4c", 0.0106, 0.25, 0.1685], ["Cs", "4c", 0.1321, 0.25, 0.6064], ["Cu", "4c", 0.2311, 0.25, 0.9188], ["Cl", "4c", 0.002, 0.25, 0.8764], ["Cl", "4c", 0.352, 0.25, 0.078], ["Cl", "8d", 0.2063, 0.0218, 0.3578]], "relaxed_in": "LDA", "starting_structure": "a measured one from the Crystallography Open Database"}, "values": {"longitudinal_sound_speed_of_a_polycrystal_in_km/s": 2.63, "shear_sound_speed_of_a_polycrystal_in_km/s": 1.19, "Debye_mean_of_the_sound_speeds_in_km/s": 1.31, "highest_sound_speed_in_any_direction_in_km/s": 3.0, "lowest_sound_speed_in_any_direction_in_km/s": 0.71, "acoustic_impedance_of_a_polycrystal_in_MRayl": 10.2, "Debye_temperature_from_the_elastic_constants_in_K": 127, "least_lattice_thermal_conductivity_at_300_K_by_Cahill's_model_in_W/(m_K)": 0.29, "lattice_thermal_conductivity_at_300_K_by_Slack's_formula_in_W/(m_K)": 0.1}, "notes_on_the_results": {"notes": ["Sound, from the elastic constants by the DFT code's LDA: in a polycrystal 2.63 km/s lengthwise and 1.19 in shear, from a bulk modulus of 19.4 GPa, a shear modulus of 5.5 GPa and a density of 3.86 g/cm³. Its acoustic impedance is 10.2 MRayl.", "The three waves' speeds in km/s are 2.87, 1.28 and 0.99 along a; 3.00, 0.99 and 0.71 along b; 2.94, 1.28 and 0.71 along c. Over all directions they range from 0.71 to 3.00.", "Debye temperature: 127 K, from a mean speed of 1.31 km/s, which is over the single crystal's directions and weights the slowest waves most.", "Cahill's model gives 0.29 W/(m K) at 300 K for the conductivity that its lattice would have as a glass, which is roughly the least that it could have.", "Slack's formula gives 0.084 W/(m K) at 300 K, for 28 atoms in the primitive cell and a Grüneisen parameter of 2.32, which is only guessed from Poisson's ratio, 0.37. No scattering of phonons was calculated. That is under the value for a glass, so one of the two estimates has failed here."]}, "run_times": {"this_calculation": ["LDA relaxation in a fixed cell for the elastic constants, 5 runs (56 atoms, 80 k-points, spin-polarised): from 21 min to 43 min (both of those: 6 steps) on 16 vCPUs, summing to 2.4 h.", "LDA relaxation in a fixed cell for the elastic constants, 4 runs (56 atoms, 80 k-points, spin-polarised): from 13 min (5 steps) to 62 min (6 steps) on 32 vCPUs, summing to 1.7 h.", "LDA single point for the elastic constants (56 atoms, 80 k-points, spin-polarised): 5.3 min on 16 vCPUs (AMD EPYC).", "Together these used 96 vCPU-hours."]}}